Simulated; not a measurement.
{"formula": "Ge4TeSe3", "space_group": "Pmn2_1", "property": "piezoelectric response", "method": {"name": "r²SCAN+rVV10, from the Berry phases and stresses of strained cells, the Born charges and the vibrations at Γ, at 0 K, with the response to a field in r²SCAN", "program": "dft", "known_error": "In our tests of r²SCAN on three crystals like wurtzite, d₃₃ was 2 to 20% from the measured one, and a soft crystal's coefficients, or those whose electrons' and atoms' parts largely cancel, can be much further off."}, "notes": ["The values leave out spin–orbit coupling.", "The remaining notes are on the crystal's structure and ground state.", "Without spin–orbit coupling, a narrow gap in r²SCAN+rVV10 of a compound of Sb, Te, Hg or Tl can be too wide as well as too narrow."], "values": {"largest_longitudinal_e_C_per_m2": null, "largest_longitudinal_d_pC_per_N": null, "largest_shear_d_pC_per_N": null, "size_of_hydrostatic_d_pC_per_N": null, "largest_longitudinal_g_mV_m_per_N": null, "largest_thickness_coupling_k2_percent": null, "largest_shear_thickness_coupling_k2_percent": null, "largest_clamped_film_e31f_C_per_m2": null, "largest_harvesting_figure_GPa": null, "e_C_per_m2": null, "d_pC_per_N": null}, "structure": {"cell": {"a": 11.43, "b": 5.817, "c": 5.823}, "sites": [["Ge", "2a", 0, 0.2087, 0], ["Ge", "2a", 0, 0.7597, 0.4687], ["Ge", "4b", 0.2452, 0.712, 0.9689], ["Te", "2a", 0, 0.2449, 0.5223], ["Se", "2a", 0, 0.7632, 0.0276], ["Se", "4b", 0.2495, 0.2698, 0.0242]], "relaxed_in": "r²SCAN+rVV10", "starting_structure": "a calculated one from the Alexandria database"}, "ground_state": {"method": "r²SCAN+rVV10", "program": "dft", "energy_above_hull_meV_per_atom": 69, "magnetic_order": "none"}, "notes_on_the_results": {"notes": ["No reliable coefficients were found. A vibration at Γ is imaginary, at 59i cm⁻¹, so in r²SCAN+rVV10 the crystal would distort, unless zero-point motion or heat holds it. The response to a strain is given only at a minimum. That vibration's kinetic energy is 71% Ge and 28% Se. Moving the atoms along the vibration at 59i cm⁻¹ would lower the space group to Pc."]}, "run_times": {"this_property": ["r²SCAN+rVV10 finite-difference Γ-point phonons with their ground state (16 atoms, 100 k-points): 5.5 min on 16 vCPUs (AMD EPYC).", "r²SCAN DFPT permittivity and Born charges with their ground state (16 atoms, 100 k-points, 800-point k-mesh for the density and further k-points of its own for the field's response): 52 s on one H100 GPU.", "Together these used 87 vCPU-minutes and 52 s of an H100."]}}